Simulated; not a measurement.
{"property": "XPS core-level shifts at a defect", "host": "β-Ga₂O₃", "formula": "Ga2O3", "space_group": "C2/m", "defect": "Be on a site of Ga next to S on a site of O", "symbol": "Be_Ga–S_O(+3)", "charge": 3, "series": ["Core-level shifts of Be in β-Ga₂O₃", "Core-level shifts of S in β-Ga₂O₃", "Core-level shifts of the host's atoms around a guest on a site of Ga next to S on a site of O in β-Ga₂O₃"], "method": "Every value is calculated by DFT, and not measured, in the plane-wave PAW program VASP 6.6.1. The cell has 170 sites, on a lattice from r²SCAN in our DFT code, with one mean-value k-point, a cutoff of 410 eV, a finer grid for the density than usual and the PAW files Be_GW, Ga_d_GW, O and S_GW. The start is the lowest state of this charge in an earlier search of many sites, shapes and spins, in r²SCAN and HSE06. Its relaxation is in the meta-GGA r²SCAN, as a closed shell. That state's bonds, charges and core levels are used to choose at most three atoms, within 5.5 Å of the defect. On that structure, r²SCAN, the screened hybrid HSE06 and the GGA PBEsol give each one's binding energy as the difference of two total energies (ΔSCF), without and with a whole core hole. Its electron leaves the cell, the valence electrons relax, and the atoms and the other core electrons are held. The hole has no spin, and there is no spin–orbit coupling. Such an energy holds a constant of the PAW file, so only its shift is given, from a reference in the same supercell. Our own code aligns each cell with the perfect one by its far atoms' core levels, and takes out the potential of a charged defect's images, as Kumagai and Oba's point charges (Phys. Rev. B 89, 195205) in the crystal's calculated static permittivity. Bader charges are from critic2, with the smooth valence density summed in the whole density's basins, so they can differ from all-electron ones. The warm-ups start from neutral atoms' density, which in a charged cell draws a harmless warning from VASP's mixer (BRMIX).", "definitions": "A positive shift is to a higher binding energy. It's that between two peaks of one sample, with one Fermi level, in the limit of few defects. A defect that moves the Fermi level also moves all the peaks together, which isn't counted. A charged defect's own potential is counted, with no screening by free carriers or by a nearby defect of the other sign. The initial-state part is from the Kohn–Sham core level in the ground state, and the screening part is the rest, which is negative where the electrons screen the hole better than at the reference. The final state is the one that an SCF with a closed shell reached, and there are no satellites, widths or intensities. Few atoms lie beside a dilute defect, so a shift doesn't show that its peak could be seen. A small v is a vacancy.", "lab_check": "This method missed its lab check, whose mark was a mean miss of 25%. On 36 shifts of a host's atom with one or two known bonds changed, r²SCAN's mean miss was 0.63 eV, or 56% of the measured shifts' mean size (59% in HSE06 and 52% in PBEsol). Of the 34 that were measured at 0.3 eV or more, it gave 33 the right sign and 1 almost no shift, but it gave the smaller shift of Si–H in silicon the wrong sign. All are lines of O, C, Si, Ge or As, so no metal's line was checked, and none was measured at a lone defect in a bulk crystal. They are of the same bond at a surface, at an interface or in a film, where its strain, screening and charge differ. Our shift was too large in 13 of the 14 where our defect was charged (mostly O–H), and too small in 15 of the 22 where it was neutral. On 6 shifts between two forms of a guest, mostly in heavily doped or implanted samples, r²SCAN's mean miss was 2.55 eV (89%), with every sign right. Most of that miss is from two shifts in SiO₂ between forms of opposite charge, which it made about 2.5 times too large.", "known_error": "In our tests in r²SCAN, a cell about twice as large moved 35 shifts at 16 charged defects by a mean 0.02 eV (1.5% of their mean size) and at most 0.08, and 12 shifts at 6 neutral ones by a mean 0.04 eV (6%) and at most 0.15, at a deep defect in silicon. A cutoff of 600 eV with harder PAW files for the light elements moved 20 shifts by a mean 0.01 eV (0.7%). Like atoms' core levels in the perfect cells differ by up to 0.04 eV, and mostly by under 0.01, so a shift of under 0.1 eV means little. Searching 61 defects again, with three times the random moves, found a lower state at 7 of their 183 stable charges (4%).", "notes": ["For Be 1s, r²SCAN's initial-state shifts are rough, and so are its screening parts. The whole shifts aren't affected.", "In our tests on a few gas molecules, the frozen core of this PAW file for S made S 2p shifts about 6% larger than all-electron ΔSCF's in PySCF."], "lines": [{"line": "Be 1s", "atom": "Be1", "which": "the defect's own Be", "neighbours_in_r²SCAN": "3 O at 1.58 to 1.65 Å and 1 S at 2.12 Å", "Bader_charge_in_r²SCAN_e": 1.72, "against": "the line of Be_Ga(-1) in the same crystal", "shift_eV": {"r²SCAN": 1.69, "HSE06": 1.74, "PBEsol": 1.61}, "agreement_between_methods": "The three methods agree on the sign. They span 0.13 eV, or 8% of their mean size.", "parts_in_r²SCAN_eV": {"initial_state": 2.03, "screening": -0.34}, "alignment_and_images_included_in_r²SCAN_eV": 1.24, "reference_sites_in_r²SCAN": [{"neighbours": "4 O at 1.65 to 1.83 Å", "Bader_charge_e": 1.74}]}, {"line": "S 2p", "atom": "S2", "which": "the defect's own S", "neighbours_in_r²SCAN": "2 O at 1.58 to 1.59 Å, 1 Be at 2.12 Å and 1 Ga at 2.48 Å", "Bader_charge_in_r²SCAN_e": 1.19, "against": "the line of S_O(0) in the same crystal", "shift_eV": {"r²SCAN": 5.67, "HSE06": 5.83, "PBEsol": 5.31}, "agreement_between_methods": "The three methods agree on the sign. They span 0.52 eV, or 9% of their mean size.", "parts_in_r²SCAN_eV": {"initial_state": 5.36, "screening": 0.31}, "alignment_and_images_included_in_r²SCAN_eV": 0.82, "reference_sites_in_r²SCAN": [{"neighbours": "3 Ga at 2.18 to 2.28 Å", "Bader_charge_e": -0.97}]}, {"line": "O 1s", "atom": "O5", "which": "the O whose bonds the defect changes most, or one of several such, which is on or near a site of its own, 1.6 Å from the nearest part of the defect", "neighbours_in_r²SCAN": "1 S at 1.59 Å and 1 Ga at 1.92 Å", "Bader_charge_in_r²SCAN_e": -1.28, "against": "the line of O on the same kind of site in the perfect crystal", "shift_eV": {"r²SCAN": 2.94, "HSE06": 2.98, "PBEsol": 2.76}, "shift_from_the_mean_line_of_all_its_sites_eV": {"r²SCAN": 2.72, "HSE06": 2.75, "PBEsol": 2.54}, "agreement_between_methods": "The three methods agree on the sign. They span 0.22 eV, or 8% of their mean size.", "parts_in_r²SCAN_eV": {"initial_state": 2.87, "screening": 0.07}, "alignment_and_images_included_in_r²SCAN_eV": 0.87, "reference_sites_in_r²SCAN": [{"share": 0.33, "neighbours": "4 Ga at 1.87 to 2.08 Å", "Bader_charge_e": -1.31, "shift_from_the_mean_eV": 0.1}, {"share": 0.33, "neighbours": "3 Ga at 1.84 to 1.94 Å", "Bader_charge_e": -1.3, "shift_from_the_mean_eV": 0.12}, {"is_this_atom's": true, "share": 0.33, "neighbours": "3 Ga at 1.84 to 1.94 Å", "Bader_charge_e": -1.3, "shift_from_the_mean_eV": -0.22}]}], "structure_in_r²SCAN": {"shape": "One Be lies between the sites, with 3 O at 1.58 to 1.65 Å and 1 S at 2.12 Å. One S lies between the sites, with 2 O at 1.58 to 1.59 Å, 1 Be at 2.12 Å and 1 Ga at 2.48 Å. A 4-fold site of O is empty, 2.51 Å from the Be and 1.58 Å from the S. Those two atoms are 2.12 Å apart. The empty site of O is of kind 1 of 3, which has 4 Ga at 1.87 to 2.07 Å in the perfect crystal. The site of Ga that holds Be is of kind 2 of 2, which has 6 O at 1.94 to 2.07 Å in the perfect crystal.", "largest_force_eV_per_Å": 0.03, "triplet_above_the_closed_shell_at_this_structure_and_k_point_eV": 3.29, "nearest_and_most_shifted_atoms": {"columns": "atom, x, y and z (Å from the defect's middle), Bader charge (e), and initial-state shift (eV; Be 1s, Ga 2p, O 1s and S 2p) from its own site in the perfect crystal, or for one of the defect's own atoms from its reference", "rows": ["Be1 -1.373 0.000 0.493 +1.72 +2.03", "S2 0.237 0.002 -0.894 +1.19 +5.36", "O3 -2.578 0.003 -0.532 -1.40 +0.99", "O4 -0.172 1.325 -1.664 -1.28 +2.85", "O5 -0.170 -1.327 -1.660 -1.28 +2.87", "O6 -0.980 1.444 1.187 -1.41 +1.31", "O7 -0.971 -1.443 1.184 -1.41 +1.30", "Ga8 2.696 -0.012 -1.197 +1.78 +1.37", "Ga9 0.891 1.652 1.966 +1.95 +1.42", "Ga10 0.900 -1.662 1.970 +1.95 +1.41", "O11 -3.230 -0.002 2.114 -1.31 +0.97", "O12 0.646 -0.002 2.890 -1.28 +1.48", "O13 2.081 -0.018 -2.892 -1.28 +0.85", "Ga14 -2.327 -1.555 2.529 +1.90 +0.93", "Ga15 -2.341 1.556 2.530 +1.90 +0.93", "O16 2.796 1.506 2.064 -1.29 +1.02", "Ga17 -0.793 3.113 -0.149 +1.98 +1.41", "Ga18 -0.786 -3.117 -0.153 +1.98 +1.40"]}, "references": {"Be_Ga(-1)": "One Be lies on a 4-fold site of Ga, with 4 O at 1.65 to 1.83 Å. The site of Ga that holds Be is of kind 1 of 2, which has 4 O at 1.84 to 1.87 Å in the perfect crystal.", "S_O(0)": "One S lies 0.43 Å from a 3-fold site of O, with 3 Ga at 2.18 to 2.28 Å. The site of O that holds S is of kind 3 of 3, which has 3 Ga at 1.84 to 1.94 Å in the perfect crystal."}, "primitive_cell_Å": ["0.0000 3.0398 0.0000", "-1.3888 0.0000 5.6410", "6.1283 -1.5199 0.0022"], "supercell_matrix": [[-2, -2, -1], [-4, 1, 0], [1, -1, -2]], "nearest_image_Å": 12.6}, "run_times": ["r²SCAN relaxation in VASP, with core levels and a triplet's single point, 3 runs (170 atoms): 1,319 to 2,134 s each on 16 vCPUs (AMD EPYC, Intel Xeon).", "r²SCAN relaxation of the perfect cell in VASP, with core levels (170 atoms): 1,010 s on 16 vCPUs (AMD EPYC).", "r²SCAN single point in VASP, and its Bader charges in critic2, 4 runs (170 atoms): 604 to 807 s each on 16 vCPUs (AMD EPYC).", "r²SCAN single points without a core hole and with each, in VASP, from a semilocal warm-up, 4 runs (170 atoms): 945 to 2,358 s each on 16 vCPUs (AMD EPYC, Intel Xeon).", "HSE06 single point without a core hole, in VASP, from a semilocal warm-up, 4 runs (170 atoms): 1,888 to 3,185 s each on 16 vCPUs (AMD EPYC, Intel Xeon).", "HSE06 single point with a core hole, in VASP, from a semilocal warm-up, 8 runs (170 atoms): 2,570 to 3,815 s each on 16 vCPUs (AMD EPYC, Intel Xeon).", "PBEsol single points without a core hole and with each, in VASP, from a semilocal warm-up, 4 runs (170 atoms): 457 to 936 s each on 16 vCPUs (AMD EPYC).", "PBEsol single point without a core hole, in VASP, from a semilocal warm-up (170 atoms): 371 s on 16 vCPUs (AMD EPYC)."]}